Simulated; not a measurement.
{"formula": "K7(P6O18)(NO3)·H2O", "space_group": "P1", "property": "surface energy and band edges", "of": {"face": "(1 0 0)", "terminations": ["K, with O at 0.64 Å beneath it as cut", "H, with O at 0.40 Å beneath it as cut"]}, "method": {"name": "r²SCAN on a slab", "program": "dft"}, "notes": ["The cut breaks 17.5 K–O (2.64 to 3.40 Å) bonds per nm², besides 1.1 H···O (1.90 Å) hydrogen bonds, for the two new faces together.", "The slab's two sides differ, so its energy and stress are their means, and any pair of numbers is in the order of the terminations.", "The slab is bare and stoichiometric. A learned potential (PET-OMat) chose its cut.", "The remaining notes are on the crystal's structure and ground state.", "The gap in r²SCAN is typically 20 to 30% too narrow, by our tests."], "caution": "Some of these results are doubtful; see the notes after them.", "values": {"mean_surface_energy_J_per_m2": null, "ionisation_energy_eV": null, "electron_affinity_eV": null}, "structure": {"cell": {"a": 6.528, "b": 9.693, "c": 9.736, "alpha": 75.78, "beta": 73.18, "gamma": 73.64}, "sites": [["K", "1a", 0, 0, 0], ["K", "1a", 0.0392, 0.605, 0.3833], ["K", "1a", 0.5325, 0.2915, 0.2764], ["K", "1a", 0.5677, 0.9016, 0.6722], ["K", "1a", 0.6001, 0.7415, 0.1142], ["K", "1a", 0.7806, 0.4559, 0.8372], ["K", "1a", 0.9422, 0.1798, 0.5723], ["P", "1a", 0.1019, 0.3104, 0.1317], ["P", "1a", 0.1059, 0.754, 0.744], ["P", "1a", 0.2102, 0.5918, 0.0165], ["P", "1a", 0.349, 0.3139, 0.651], ["P", "1a", 0.4636, 0.1523, 0.9228], ["P", "1a", 0.4681, 0.5939, 0.5358], ["N", "1a", 0.1107, 0.9456, 0.3624], ["H", "1a", 0.5111, 0.9724, 0.2898], ["H", "1a", 0.7475, 0.9447, 0.3117], ["O", "1a", 0.0385, 0.7038, 0.0924], ["O", "1a", 0.0936, 0.3362, 0.2779], ["O", "1a", 0.0982, 0.4627, 0.0163], ["O", "1a", 0.1258, 0.9073, 0.723], ["O", "1a", 0.134, 0.3806, 0.6115], ["O", "1a", 0.1745, 0.8724, 0.2633], ["O", "1a", 0.2235, 0.6891, 0.5945], ["O", "1a", 0.2382, 1.0031, 0.3915], ["O", "1a", 0.2734, 0.6533, 0.8442], ["O", "1a", 0.2939, 0.2504, 0.8229], ["O", "1a", 0.3473, 0.2165, 0.0721], ["O", "1a", 0.4222, 0.5304, 0.0616], ["O", "1a", 0.4473, 0.998, 0.9448], ["O", "1a", 0.4712, 0.439, 0.648], ["O", "1a", 0.4774, 0.5711, 0.3882], ["O", "1a", 0.5105, 0.2001, 0.5711], ["O", "1a", 0.6358, 0.6553, 0.5612], ["O", "1a", 0.6656, 0.9614, 0.2379], ["O", "1a", 0.6817, 0.1904, 0.8639], ["O", "1a", 0.8861, 0.7182, 0.8002], ["O", "1a", 0.9134, 0.9631, 0.435], ["O", "1a", 0.9356, 0.2458, 0.1094]], "relaxed_in": "r²SCAN", "starting_structure": "a measured one from the Crystallography Open Database", "slab": {"atoms": 114, "thickness_A": 18.3, "surface_cell": {"a": 9.69, "b": 9.74, "gamma": 75.8}}}, "ground_state": {"method": "r²SCAN", "program": "dft", "energy_above_hull_meV_per_atom": 12, "magnetic_order": "none"}, "notes_on_the_results": {"notes": ["As cut, the slab has an electric field inside, from a polar cut or from charge that passes between its sides, and it wasn't relaxed. Another termination of this face needn't have one. Such a field tilts a slab's levels, and makes its energy depend on its thickness. So its figures are unreliable, and none is given as a value."], "on_the_method": {"known_error": "None applies, since it gives no value."}}, "run_times": {"this_property": ["The learned potential PET-OMat, first guess at the structure, which DFT may not use (38 atoms): 15 s on 4 vCPUs (Intel Xeon).", "The learned potential PET-OMat, screening and relaxations of candidate slabs, 7 runs: from 2.6 min (at most 128 atoms, 1 face) to 13 min (at most 128 atoms, 12 faces) on 16 vCPUs (Intel Xeon), summing to 34 min.", "r²SCAN single point, 23 runs: from 10 s (38 atoms, 20 k-points) to 9.8 min (114 atoms, 36 k-points, cell with vacuum) on 16 vCPUs, summing to 56 min.", "r²SCAN single point with band energies (38 atoms, 18 k-points, bands at 1 k-point): 16 s on 16 vCPUs (Intel Xeon).", "r²SCAN single point with band energies (38 atoms, 12 k-points, bands at 1 k-point): 20 s on 4 vCPUs (AMD EPYC).", "HSE06 single point with band energies (38 atoms, 12 k-points, bands at 2 k-points): 35 s on 16 vCPUs (AMD EPYC).", "Together these used 24 vCPU-hours.", "These runs were for 8 cuts of its faces together."]}}